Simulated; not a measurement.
{"formula": "Zr2.625Rh0.375N4", "space_group": "Pnma", "property": "random alloy", "of": {"alloy": "(Zr1-xRhx)3N4", "x": 0.125}, "method": {"name": "r²SCAN on a special quasirandom cell of 56 atoms, at 0 K and without the entropy of mixing; the gap is HSE06's without spin–orbit coupling, from that cell's highest filled level to its lowest empty one", "program": "The DFT code, and icet 4.0 for the arrangement", "known_error": "We have no test on such magnets, and in our tests on 44 magnetic insulators of 3d metals HSE06 missed the measured gap by 0.7 eV on average."}, "notes": ["The gap is that of one small arrangement, whose outermost levels may lie on a few atoms, so it can differ in a larger cell.", "Without a U, r²SCAN's gap in a compound with moments on an open d shell can be several times too narrow, or missing.", "HSE06 can hold up the moments of an open d shell, and open a false gap in a compound that is really a metal, or make a real gap far too wide.", "r²SCAN can choose the wrong magnetic order for an end member, or give one to a crystal that really has none.", "Spin–orbit coupling is left out, though it is strong on Rh, and can change or remove the moments, and with them the order and any gap.", "The cell holds only 3 Rh atoms, so it is a rough stand-in for a random alloy.", "Rh could take 3 kinds of site, and which it prefers wasn't sought.", "The formation energy is relative to ω-Zr (lower in r²SCAN than its usual form), fcc Rh and N₂ molecules."], "values": {"band_gap_eV": 1.01, "mixing_energy_meV_per_atom": 47.1, "interaction_parameter_eV_per_shared_site": 1.004, "formation_energy_eV_per_atom": -1.451, "net_spin_moment_μB_per_atom": 0.02, "mean_sizes_of_spin_moments_in_atomic_spheres_μB": {"Rh": 0.14}, "density_g_per_cm3": 6.55, "volume_Å3_per_atom": 12.11, "volume_above_vegards_law_percent": -0.4}, "structure": {"cell": {"a": 9.667, "b": 3.255, "c": 10.773}, "sites": [[{"Zr": 0.875, "Rh": 0.125}, "4c", 0.07, 0.25, 0.1223], [{"Zr": 0.875, "Rh": 0.125}, "4c", 0.1074, 0.25, 0.5952], [{"Zr": 0.875, "Rh": 0.125}, "4c", 0.2288, 0.25, 0.8527], ["N", "4c", 0.0011, 0.25, 0.7732], ["N", "4c", 0.2656, 0.25, 0.2133], ["N", "4c", 0.3567, 0.25, 0.4815], ["N", "4c", 0.3975, 0.25, 0.971]], "relaxed_in": "r²SCAN", "starting_structure": "one between the relaxed Zr3N4 and Rh3N4, both begun in the structure of Zr3N4, which is a calculated one from the Materials Project"}, "ground_state": {"method": "r²SCAN", "program": "dft", "energy_above_hull_meV_per_atom": 130}, "notes_on_the_results": {"notes": ["Rh3N4 keeps this space group, but differs much from Zr3N4 in its atoms' places or its cell's shape, and the mixing energy and Vegard's law are taken from that form.", "Among measured and predicted phases the hull is of Zr3N4 (Pnma), solid N2 (Pa-3) and Rh, and lies 83 meV per atom below those end members.", "The cell's spins were started in the ferromagnetic order that was found for Rh3N4. No other start was tried, so a lower state may exist, and a real alloy's spins may be disordered. The mixing energy is taken from each end member's own lowest state, which for Zr3N4 has no moments.", "The structure is the supercell's average, in Zr3N4's symmetry, and the atoms lie up to 0.36 Å from its sites. A learned potential took the relaxation's first steps, and DFT finished it."]}, "run_times": {"this_property": ["r²SCAN single point (28 atoms, 32 k-points, spin-polarised): 23 s on 4 vCPUs (AMD EPYC).", "r²SCAN single point (28 atoms, 108 k-points): 11 s on 16 vCPUs (AMD EPYC).", "r²SCAN relaxation (28 atoms, 32 k-points, 6 steps): 8 s on 16 vCPUs (AMD EPYC).", "r²SCAN single point with band energies (28 atoms, 32 k-points, bands at 71 k-points): 11 s on 16 vCPUs (AMD EPYC).", "r²SCAN single point with band energies (28 atoms, 32 k-points, bands at 15 k-points): 12 s on 4 vCPUs (AMD EPYC).", "The learned potential PET-MAD, first guess at the structure, which DFT may not use (28 atoms): 15 s on 4 vCPUs (Intel Xeon).", "r²SCAN single point, 3 runs (28 atoms): from 18 s (108 k-points, light settings) to 43 s (40 k-points, spin-polarised) on 4 vCPUs (AMD EPYC), summing to 89 s.", "r²SCAN single point, 22 runs: from 13 s (28 atoms, 108 k-points, spin-polarised, light settings) to 3.7 min (56 atoms, 144 k-points, spin-polarised) on 16 vCPUs (AMD EPYC), summing to 15 min.", "r²SCAN relaxation, 10 runs: from 8 s (28 atoms, 48 k-points, 2 steps) to 6.9 min (56 atoms, 72 k-points, spin-polarised, 7 steps) on 16 vCPUs (AMD EPYC), summing to 20 min.", "r²SCAN single point with band energies, 4 runs (spin-polarised): from 3.7 min (28 atoms, 288 k-points, bands at 231 k-points) to 7.3 min (56 atoms, 144 k-points, bands at 131 k-points) on 16 vCPUs (AMD EPYC), summing to 21 min.", "The learned potential PET-OMat, relaxations of the shaken end members, with the choice of their supercell (56 atoms): 33 s on 4 vCPUs (Intel Xeon).", "icet and the learned potential PET-OMat, search for a special quasirandom structure, and its relaxation to start DFT from (56 atoms): 45 s on 4 vCPUs (Intel Xeon).", "r²SCAN relaxation, unconverged (56 atoms, 72 k-points, spin-polarised, 6 steps): 7.1 min on 16 vCPUs (AMD EPYC).", "HSE06 single point with band energies (56 atoms, 16 k-points, bands at 3 k-points, spin-polarised): 3.7 min on 32 vCPUs (AMD EPYC).", "Together these used 19 vCPU-hours.", "Its runs, timed or not, include those on its pure end members."]}}